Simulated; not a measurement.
{"formula": "NaBaP3O9", "space_group": "P2_12_12_1", "property": "relaxed structure and ground state", "method": {"name": "PBE", "program": "VASP 6.6.1", "in_general": "The crystal is relaxed with density functional theory in VASP, a plane-wave PAW code, using PBE, a GGA functional, with spin. DFT starts from a learned potential's guess (PET-MAD or PET-OMat) where that lies near the starting structure, and from the starting structure too where the guess goes far. A few collinear magnetic orders are tried wherever a moment survives, and the relaxation keeps the starting symmetry unless such an order lowers it. All this is at 0 K, for perfectly ordered crystals, without zero-point energy, spin–orbit coupling, a Hubbard U or long-range dispersion forces. VASP gives the energies, forces and stresses, and our own optimiser moves the atoms and the cell, with the stress corrected for the finite cutoff."}, "structure": {"cell": {"a": 5.896, "b": 11.268, "c": 12.481}, "sites": [["Na", "4a", 0.1014, 0.0234, 0.3635], ["Ba", "4a", 0.0981, 0.3941, 0.419], ["P", "4a", 0.087, 0.2965, 0.685], ["P", "4a", 0.1061, 0.6499, 0.6457], ["P", "4a", 0.1116, 0.9101, 0.6292], ["O", "4a", 0.0039, 0.0609, 0.9263], ["O", "4a", 0.0104, 0.9921, 0.5472], ["O", "4a", 0.0816, 0.1784, 0.759], ["O", "4a", 0.0796, 0.3994, 0.7756], ["O", "4a", 0.1127, 0.7764, 0.582], ["O", "4a", 0.122, 0.8013, 0.8852], ["O", "4a", 0.1643, 0.0577, 0.178], ["O", "4a", 0.1698, 0.3758, 0.1977], ["O", "4a", 0.1892, 0.6972, 0.1277]], "relaxed_in": "PBE", "starting_structure": "a measured one from the Crystallography Open Database", "before_relaxation": {"space_group": "P2_12_12_1", "cell": {"a": 5.785, "b": 11.055, "c": 12.278}, "sites": [["Na", "4a", 0.1016, 0.0236, 0.3643], ["Ba", "4a", 0.0985, 0.392, 0.4193], ["P", "4a", 0.0905, 0.2992, 0.6863], ["P", "4a", 0.1043, 0.6526, 0.6424], ["P", "4a", 0.1152, 0.9134, 0.629], ["O", "4a", 0.0069, 0.0623, 0.9303], ["O", "4a", 0.0216, 0.9992, 0.5478], ["O", "4a", 0.0799, 0.1804, 0.7622], ["O", "4a", 0.085, 0.4043, 0.7769], ["O", "4a", 0.1114, 0.7794, 0.5791], ["O", "4a", 0.1168, 0.8027, 0.8846], ["O", "4a", 0.1548, 0.0595, 0.1807], ["O", "4a", 0.1622, 0.3703, 0.1937], ["O", "4a", 0.18, 0.6929, 0.1306]]}}, "values": {"volume_Å3_per_atom": 14.81, "density_g_per_cm3": 3.18, "formation_energy_eV_per_atom": -2.423, "band_gap_eV": 5.34, "least_direct_gap_eV": 5.34, "magnetic_order": "none"}, "measured": ["Measured at an unlisted temperature: a = 5.785 Å, b = 11.055 Å and c = 12.278 Å (Martin and Mitschler, Acta Crystallographica B 28, 2348, 1972; COD 2107409). The relaxed volume is 5.6% larger. In the measured cell, the relaxed fractional coordinates put every atom within 0.11 Å of its measured place."], "notes_on_the_results": {"notes": ["Relaxed NaBaP₃O₉: space group P2_12_12_1, 56 atoms in the primitive cell, 14.81 Å³ per atom, 3.18 g/cm³", "Neighbours: Na has 6 O at 2.38 to 2.63 Å [1 more O at 3.22 Å]. Ba has 8 O at 2.69 to 3.07 Å [1 more O at 3.50 Å]. P1, P2 and P3 have 4 O at 1.49 to 1.66 Å. O1, O2, O7 and O8 have 1 P at 1.49 to 1.50 Å, 1 Na at 2.38 to 2.63 Å and 1 Ba at 2.69 to 2.80 Å. O3, O4 and O5 have 2 P at 1.62 to 1.66 Å (125 to 129° apart). O6 and O9 have 1 P at 1.50 to 1.51 Å, 1 Na at 2.58 to 2.60 Å and 2 Ba at 2.78 to 3.07 Å. The shortest Na–Ba distance is 3.99 Å.", "Formation energy: −2.423 eV per atom, from bcc Na (space group Im-3m), bcc Ba (space group Im-3m), black P (space group Cmce; measured enthalpies usually start from red P or else from white P, which lies higher) and O₂ molecules.", "Magnetism: no moments survive from a start with parallel spins.", "Band gap (PBE): 5.34 eV, direct, at Γ."]}, "run_times": {"this_calculation": ["The learned potential PET-MAD, first guess at the structure, which DFT may not use (56 atoms): 19 s on 4 vCPUs (AMD EPYC).", "VASP, PBE single point, 2 runs (56 atoms): 4.1 min (8 k-points, spin-polarised, light settings) and 5.0 min (45 k-points) on 32 vCPUs (Intel Xeon).", "The learned potential PET-OMat, finite-difference Hessian to precondition DFT's relaxation (56 atoms): 21 s on 4 vCPUs (AMD EPYC).", "VASP, PBE relaxation (56 atoms, 8 k-points, 6 steps): 14 min on 32 vCPUs (Intel Xeon).", "VASP, PBE single point with band energies (56 atoms, 12 k-points, bands at 60 k-points): 16 min on 32 vCPUs (Intel Xeon).", "Together these used 21 vCPU-hours."]}}